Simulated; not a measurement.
{"formula": "Fe3B7O14", "space_group": "Cc", "property": "magnetic ground state among collinear orders", "method": {"name": "r²SCAN+U (U = 2.5 eV on Fe)", "program": "dft", "known_error": "On oxides and halides with a U in our tests, it told rightly whether a magnet has a net moment or is an antiferromagnet in 158 of 184, missed measured ordered moments by 0.3 μB on average, and gave an order to 10 of 11 that really have none. Its competing phases and elements may have used any of our builds. Put on one zero, their energies agreed within 0.13 meV per atom in nine of ten, but about one magnetic run in fifty ended in another state."}, "notes": ["The moments are spins alone, and a site's is that within a sphere whose radius is about 0.4 of its atom's shortest bond.", "A label such as Fe3 counts that element's sites, in the structure's order.", "In our tests on oxides, the gap in r²SCAN with a U missed measured ones by 0.5 eV on average, and was about as often too wide as too narrow.", "With a U, an order of the d orbitals can distort a crystal far more than it really does."], "caution": "Some of these results are doubtful; see the notes after them.", "values": {"magnetic_order": "ferrimagnetic", "kind_of_order_is_decided_in_this_method": true, "net_moment_μB_per_formula_unit": 3.0, "magnetisation_T": 0.16, "site_moments_μB": {"Fe3": 3.39, "Fe2": 3.39, "Fe1": -3.8, "O14": -0.16, "O11": -0.07, "O2": -0.06, "O12": -0.06, "O3": -0.04}, "list_of_orders_from_another_structure_or_filling": [{"order": "spins opposed in 2/3 of the Fe–Fe pairs at 3.27 Å, 1/3 at 4.39 Å, none at 5.23 Å and 1/3 at 6.03 Å", "energy_meV_per_magnetic_atom": -33}, {"order": "the ground state's order (spins opposed in 2/3 of the Fe–Fe pairs at 3.27 Å, 1/3 at 4.39 Å, 2/3 at 5.23 Å and 2/3 at 6.03 Å)", "energy_meV_per_magnetic_atom": -32}, {"order": "spins opposed in 2/3 of the Fe–Fe pairs at 3.27 Å, 2/3 at 4.39 Å, none at 5.23 Å and 2/3 at 6.03 Å", "energy_meV_per_magnetic_atom": -32}, {"order": "spins opposed in 2/3 of the Fe–Fe pairs at 3.27 Å, 1/3 at 4.39 Å, 2/3 at 5.23 Å and all at 6.03 Å", "energy_meV_per_magnetic_atom": -32}, {"order": "parallel spins", "energy_meV_per_magnetic_atom": 0}]}, "structure": {"cell": {"a": 14.727, "b": 8.488, "c": 8.597, "beta": 125.33}, "sites": [["Fe", "4a", 0, 0.0562, 0], ["Fe", "4a", 0.0004, 0.4402, 0.0105], ["Fe", "4a", 0.3102, 0.2516, 0.5114], ["B", "4a", 0.0102, 0.2532, 0.7166], ["B", "4a", 0.1507, 0.2486, 0.6515], ["B", "4a", 0.185, 0.2518, 0.0563], ["B", "4a", 0.2545, 0.0016, 0.7184], ["B", "4a", 0.2553, 0.492, 0.7172], ["B", "4a", 0.3361, 0.0962, 0.0549], ["B", "4a", 0.3364, 0.4026, 0.0518], ["O", "4a", 0.0714, 0.3323, 0.6506], ["O", "4a", 0.082, 0.1743, 0.9032], ["O", "4a", 0.1457, 0.0865, 0.6447], ["O", "4a", 0.1627, 0.4115, 0.0766], ["O", "4a", 0.2317, 0.163, 0.2306], ["O", "4a", 0.2315, 0.3256, 0.6499], ["O", "4a", 0.2696, 0.251, 0.0059], ["O", "4a", 0.2746, 0.485, 0.4016], ["O", "4a", 0.2794, 0.0273, 0.58], ["O", "4a", 0.3472, 0.0566, 0.9037], ["O", "4a", 0.359, 0.4662, 0.2321], ["O", "4a", 0.4407, 0.3707, 0.0769], ["O", "4a", 0.445, 0.1271, 0.23], ["O", "4a", 0.4658, 0.2666, 0.5798]], "relaxed_in": "r²SCAN+U (U = 2.5 eV on Fe)", "starting_structure": "a guess, made by putting other elements into another crystal's structure, and relaxing or resizing it with learned potentials"}, "ground_state": {"method": "r²SCAN+U", "program": "dft", "energy_above_hull_meV_per_atom": 0}, "notes_on_the_results": {"notes": ["By their coarse meshes of k-points, the list's energies can be several meV off.", "The runs in the list of orders had another structure, spin state or filling of the orbitals than the ground state, so their energies don't measure the coupling of its spins.", "The crystal's relaxation began in space group R3c with 48 atoms in the primitive cell, and didn't keep that symmetry.", "Spins are parallel out to 3.24 Å, and opposed in all of the Fe1–Fe2 pairs at 3.26 Å and in all of the Fe1–Fe3 pairs at 3.29 Å.", "This is the lowest state found from 15 collinear starts. The list's distances and energies, per Fe, are from rougher runs with fewer k-points, on the structure to which parallel spins first relaxed. With the two compared states relaxed and with the full k-points, this state lies 65 meV per Fe below parallel spins. The order that is lowest in the list ends 5.4 meV per Fe above this one. The list leaves out further states, from −31 up.", "This order ends lower than in the list, after a relaxation that shifts atoms by up to 0.16 Å.", "Parallel spins gain 72 meV per Fe by a distortion that changes the crystal's symmetry, to which an opposed order led, and the comparison allows for that.", "The electrons with a U may settle in several states, and this is the lowest that a search found in this cell. The orbitals with a U have less symmetry than the starting structure, and the atoms were free to follow."]}}